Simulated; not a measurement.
{"formula": "CaIrF6·2H2O", "space_group": "P2_1/c", "property": "Mössbauer parameters", "of": {"nucleus": "193Ir"}, "method": {"name": "r²SCAN", "program": "dft", "known_error": "These runs use the DFT code's usual PAW data, as the ground state did."}, "notes": ["The hyperfine field rests on the calculated magnetic order, leaves out its orbital and dipolar parts, which can be as large, and isn't given as a value. It has hardly been tested at this nucleus, and may be several times off.", "Spin–orbit coupling is left out, which can move the gradients at and beside Ir. In our tests it moved some heavy elements' by next to nothing, and Bi's in Bi₂Se₃ by over half.", "The gradients are those of the magnetic state, whose order, uneven filling of the orbitals or slight distortion can give a site a gradient or an asymmetry that the structure's symmetry forbids.", "The gradient at Ir depends on how its open d shell is filled, which spin–orbit coupling, left out here, can change. In our tests on four salts of Fe with nearly degenerate d orbitals, the splittings were mostly 1.6 to 3 times too large.", "The remaining notes are on the crystal's structure and ground state.", "The magnetic orders were compared without spin–orbit coupling, which is strong on Ir, and can change which is lowest.", "r²SCAN can choose the wrong magnetic order, or give one to a crystal that really has none."], "caution": "The crystal's structure or ground state is in some doubt; see the notes after the results.", "values": {"sites": {"Ir": {"isomer_shift_mm_per_s": -1.72, "quadrupole_splitting_mm_per_s": -6.65, "Vzz_1e21_V_per_m2": -43.1, "asymmetry": 0.01, "Vzz_axis": "towards a neighbouring F", "contact_hyperfine_field_T": null}}}, "structure": {"cell": {"a": 5.871, "b": 9.421, "c": 11.571, "beta": 110.61}, "sites": [["Ca", "4e", 0.2191, 0.1783, 0.0496], ["Ir", "4e", 0.1355, 0.5395, 0.2322], ["O", "4e", 0.1997, 0.5812, 0.584], ["O", "4e", 0.4613, 0.7054, 0.0097], ["H", "4e", 0.2267, 0.5946, 0.6716], ["H", "4e", 0.3115, 0.6464, 0.5651], ["H", "4e", 0.3465, 0.65, 0.9426], ["H", "4e", 0.5115, 0.6445, 0.0816], ["F", "4e", 0.0011, 0.6707, 0.3193], ["F", "4e", 0.0024, 0.6475, 0.0835], ["F", "4e", 0.1826, 0.5585, 0.8132], ["F", "4e", 0.2715, 0.0663, 0.8833], ["F", "4e", 0.2758, 0.0943, 0.6518], ["F", "4e", 0.4469, 0.6462, 0.2757]], "relaxed_in": "r²SCAN", "starting_structure": "a measured one from the Crystallography Open Database"}, "ground_state": {"method": "r²SCAN", "program": "dft", "energy_above_hull_meV_per_atom": 95, "magnetic_order": "antiferromagnetic", "kind_of_order_is_decided_in_this_method": false}, "notes_on_the_results": {"notes": ["The parameters are for atoms at rest. Velocities are for the γ ray of 73 keV. The splitting has the sign of eQVzz, for the ground level's tabulated quadrupole moment Q of +751 mb (Stone, IAEA, INDC(NDS)-0833, 2021).", "At Ir the calculation gives a contact hyperfine field of size 48.6 T.", "By Löwdin's projections in the DFT code, Ir's d orbitals hold 6.70 electrons, and dxy + dx²−y² − (dxz + dyz)/2 − dz² is −0.68, with z along the axis of Vzz. These counts move charge from anions to cations, so they compare only between sites with like neighbours, and to about 0.03 electron. A positive imbalance makes Vzz more positive, but uneven p orbitals, which aren't counted, often outweigh it.", "The isomer shift is against Ir metal, from the density at the nucleus by a straight line that is fitted to the measured shifts of 7 sites. So few sites make the known error itself unsure, and five of them are complex ions, which we calculated in salts of our own choice.", "The remaining notes are on the crystal's structure and ground state.", "The magnetic order is undecided, since the lowest states are too close to rank with confidence.", "Without a U, the gap in r²SCAN of a compound with moments on an open d shell can be several times too narrow.", "We don't give the band gap with spin–orbit coupling, which is in doubt."]}, "run_times": {"this_property": ["r²SCAN single point with electric field gradients (56 atoms, 72 k-points, spin-polarised): 4.8 min on 16 vCPUs (Intel Xeon).", "r²SCAN single point (56 atoms, 72 k-points, spin-polarised): 4.5 min on 16 vCPUs (AMD EPYC).", "Together these used 2.5 vCPU-hours."]}}